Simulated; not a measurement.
{"formula": "Li3P7", "space_group": "P2_12_12_1", "property": "Seebeck coefficient against doping and temperature", "of": {"carriers": "holes"}, "method": {"name": "Boltzmann equation at a constant relaxation time, on HSE06's bands with spin–orbit coupling, as our own script fitted them to its levels and r²SCAN's", "program": "The DFT code and BoltzTraP2 26.3.1", "known_error": "In our only tests with gaps over 1 eV in r²SCAN, on three oxides and TiCoSb, whose gaps reach 2.2 eV, it fell short of all 14 measured coefficients, typically by a third. Our checks add no k-points between the lines that a note describes, so a value can occasionally be off by several times what they show, above all where many bands cross near an edge, as in a supercell."}, "notes": ["Each mass is that of one parabolic band with as many holes and the same conductivity or Seebeck coefficient.", "The values without an axis are for grains of all orientations side by side.", "While one sign of carrier conducts, the coefficient depends on how the relaxation time changes with energy, and not on its length. The second set of values has scattering in proportion to the density of states, which in doped crystals missed measurements by more, nearly always falling short, and sometimes had the wrong sign.", "The highest power factor is sought among the dopings of 10¹⁷ to 10²¹ per cm³ that give the coefficient the carriers' own sign, and leave the Fermi level within 0.5 eV of the gap.", "Doping only moves the Fermi level in the static crystal's bands, which is crude at 10²¹ per cm³. Phonon drag and polarons are left out, and whether the crystal can be so doped or so heated isn't calculated.", "The remaining notes are on the crystal's structure and ground state.", "The gap in r²SCAN is typically 20 to 30% too narrow, by our tests."], "values": {"net_doping_per_cm3": [1e+18, 1e+19, 1e+20, 1e+21], "seebeck_coefficient_microvolt_per_K": {"300 K": [568, 370, 183, 47], "600 K": [651, 453, 258, 84], "900 K": [694, 496, 299, 112]}, "seebeck_coefficient_with_scattering_by_density_of_states_microvolt_per_K": {"300 K": [521, 325, 142, 14], "600 K": [603, 406, 212, 53], "900 K": [650, 452, 256, 80]}, "seebeck_coefficient_by_axis_microvolt_per_K": {"a": {"300 K": [570, 372, 186, 61], "600 K": [662, 464, 270, 100], "900 K": [707, 508, 312, 121]}, "b": {"300 K": [565, 368, 181, 26], "600 K": [641, 442, 246, 57], "900 K": [676, 478, 280, 88]}, "c": {"300 K": [565, 368, 177, null], "600 K": [632, 434, 237, 50], "900 K": [672, 474, 276, 95]}}, "conductivity_over_relaxation_time_1e18_per_ohm_m_s": {"300 K": [0.017, 0.17, 1.7, 14], "600 K": [0.016, 0.16, 1.6, 13], "900 K": [0.014, 0.14, 1.4, 11]}, "conductivity_over_relaxation_time_by_axis_1e18_per_ohm_m_s": {"a": {"300 K": [0.028, 0.28, 2.8, 26], "600 K": [0.027, 0.27, 2.7, 25], "900 K": [0.026, 0.26, 2.5, 23]}, "b": {"300 K": [0.011, 0.11, 1.1, 8.1], "600 K": [0.0096, 0.096, 0.93, 6.6], "900 K": [0.0079, 0.078, 0.76, 5.6]}, "c": {"300 K": [0.012, 0.12, 1.2, null], "600 K": [0.01, 0.1, 1.0, 6.4], "900 K": [0.0083, 0.083, 0.8, 5.5]}}, "fermi_level_below_the_valence_band_top_eV": {"300 K": [-0.11, -0.04, 0.03, 0.19], "600 K": [-0.27, -0.15, -0.02, 0.17], "900 K": [-0.45, -0.27, -0.09, 0.15]}, "conductivity_mass_in_electron_masses": {"300 K": [1.6, 1.6, 1.7, 2.0], "600 K": [1.8, 1.8, 1.8, 2.2], "900 K": [2.0, 2.0, 2.1, 2.5]}, "seebeck_mass_in_electron_masses": {"300 K": [1.8, 1.8, 1.8, 1.6], "600 K": [1.7, 1.7, 1.7, 1.5], "900 K": [1.6, 1.6, 1.6, 1.4]}, "highest_power_factor_over_relaxation_time_1e10_W_per_m_K2_s": {"300 K": 6.0, "600 K": 13, "900 K": 17}, "doping_at_that_power_factor_per_cm3": {"300 K": 2e+20, "600 K": 3e+20, "900 K": 4e+20}, "seebeck_coefficient_at_that_power_factor_microvolt_per_K": {"300 K": 139, "600 K": 163, "900 K": 178}, "gap_of_these_bands_eV": 2.53}, "structure": {"cell": {"a": 7.625, "b": 9.831, "c": 10.536}, "sites": [["Li", "4a", 0.0703, 0.0255, 0.0147], ["Li", "4a", 0.0977, 0.801, 0.8093], ["Li", "4a", 0.1508, 0.6929, 0.3161], ["P", "4a", 0.0334, 0.9298, 0.2343], ["P", "4a", 0.0339, 0.9436, 0.566], ["P", "4a", 0.0945, 0.6334, 0.0048], ["P", "4a", 0.1265, 0.2816, 0.0046], ["P", "4a", 0.1366, 0.0483, 0.3882], ["P", "4a", 0.1841, 0.4287, 0.6178], ["P", "4a", 0.218, 0.3747, 0.1805]], "relaxed_in": "r²SCAN", "starting_structure": "a calculated one from the Materials Project"}, "ground_state": {"method": "r²SCAN", "program": "dft", "energy_above_hull_meV_per_atom": 3, "magnetic_order": "none"}, "notes_on_the_results": {"notes": ["The bands are r²SCAN's, corrected by a fit to HSE06's own levels at 35 k-points. Near the edges the fit misses a point that is left out of it by about 7 meV, on average.", "The bands have a gap of 2.53 eV, against a gap of 2.08 eV in r²SCAN with spin–orbit coupling.", "Within 0.3 eV of their top, the valence bands have maxima at Γ (one valley) and at the zone-boundary point k = (0, 0.5, 0) (one valley, in one spin–orbit branch, 0.14 eV lower). Here k is in the reciprocal axes of the conventional cell. Valleys with a barrier of under 15 meV between them count as one. Where the coupling parts the spins, a valley that is named for a point may lie beside it. Where two bands cross, the interpolation can make the crossing look like a valley.", "The sums count the calculated bands' states within 1.2 eV of the band edges, with BoltzTraP2's limit on the Fermi function's argument (fd._FD_XMAX) set to 60. For the second set, our script finds the mean squared velocity at each energy in bins of 0.005 meV, on up to eight randomly shifted k-meshes.", "BoltzTraP2 interpolated the bands from 337 k-points that symmetry leaves distinct, and misses further points near the edges by about 2 meV. The crystal's lattice planes lie up to 10.5 Å apart, so each k-point near a band edge was put on a line of 12 across the zone, at right angles to those planes. As a check, the sums were repeated with lines of half as many, and with a Fourier series that is smoother from one line to the next, each time with other random shifts. That changes the given tables of Seebeck coefficients and conductivities by 5% or less, with a coefficient's size taken as at least 86 μV/K and at most 500. Any that it changes by over 5%, or doesn't give, is null, as is an axis's coefficient wherever its conductivity is. So is any mass or power factor that rests on one, or itself changes by over 10%, or whose best doping isn't settled."]}, "run_times": {"this_property": ["r²SCAN+SOC single point with band energies, 6 runs (40 atoms, 3×3×3 k-mesh): from 24 s (bands at 13 k-points) to 3.2 min (bands at 44 k-points) on 16 vCPUs, summing to 8.7 min.", "Gaussian-process model of a hybrid's correction to the bands, 3 runs: 1 s each on 4 vCPUs (AMD EPYC), summing to 3 s.", "HSE06+SOC single point with band energies, 4 runs (40 atoms, 8 k-points, light settings): from 3.9 min (bands at 6 k-points) to 8.5 min (bands at 9 k-points) on 32 vCPUs (Intel Xeon), summing to 26 min.", "r²SCAN+SOC single point with band energies, 3 runs (40 atoms, 3×3×3 k-mesh, bands at 74 k-points): 5.8 to 8.1 min each on 16 vCPUs (Intel Xeon), summing to 21 min.", "BoltzTraP2, band interpolation and Boltzmann transport, 3 runs (40 atoms, 56 bands): from 17 s to 27 s (both of those: 337 irreducible k-points) on 4 vCPUs (AMD EPYC), summing to 69 s.", "BoltzTraP2, band interpolation and search for valleys (40 atoms, 56 bands, 121 irreducible k-points): 3 s on 4 vCPUs (AMD EPYC).", "Together these used 22 vCPU-hours."]}}